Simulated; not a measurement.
{"material": "amorphous SiO₂/largely crystalline HfO₂ with an oxide layer of 75% Ba and 25% V", "family": "dipole layers between amorphous silica and largely crystalline hafnia", "design": {"dopant": "V", "codopant": "Ba", "share": 75}, "added_cations_1e14_per_cm2": {"Ba": 5.44, "V": 1.81}, "method": "Learned potentials made this structure. NEP89 quenched the two films, and PET-MAD relaxed them, and then, with every mass set to 25 u, melted the middle of the stack at 5000 K, held it at 3200 K for 4.5 ps, cooled it to 1400 K in 9 ps and then to 100 K, and relaxed it. r²SCAN at 500 eV (PAW, Γ point, dipole correction) then relaxed it for up to 12 steps, towards 0.12 eV/Å. Atoms tagged 0 stayed where the potentials put them, and those tagged 2 moved as one body. The undoped stacks' and crystalline oxides' values were calculated beforehand in the DFT code, with the same PAW files. A threshold shift is the vacuum step of a blank, which is the same stack with a layer of HfO₂, less this stack's.", "check_against_measurements": "This method missed its check: for six elements, differences between mean shifts were 0.32 V off, where 0.25 was allowed and predicting no change gives 0.44. That supports a large change's direction, and not its size. The other quantities are unchecked. No measured shift was compared for Ba. No measured shift was compared for V.", "limits": "There is no silicon channel, gate metal or fixed charge, and the layer was put at the interface by hand. The potentials have no explicit long-range electrostatics. PET-MAD's energies favour large dipoles more than r²SCAN's do, so it probably exaggerates differences between layers. The slab's free faces can set its gap. The melt's height is fixed by an assumed volume for each oxide, which the added thickness mostly repeats.", "note": "This is one small glass. Its step scatters from glass to glass by 0.6 to 1.2 V, depending on the layer, so only the mean of many is a prediction. A state's shares are as the DFT code divides it among the atoms, and another division would give other shares.", "zero_of_the_shifts": "The blank only adds HfO₂ to HfO₂, which should shift nothing, yet its vacuum step lies 0.26 ± 0.05 V from that of the stack with no layer, for an unknown cause. So the zero of these shifts is unsure by about that much, and those from the blank were mostly more negative than the measured ones.", "threshold_shift_of_all_cells_V": {"mean": -1.229, "standard_error": 0.091, "cells": 128, "mean_from_the_stack_with_no_layer": -0.965}, "r2SCAN": {"vacuum_step_hafnia_less_silica_eV": -0.067, "slab_gap_eV": 3.104, "highest_filled_state_shares": {"O": 0.95, "Si": 0.0, "Hf": 0.05, "Ba": 0.0, "V": 0.0}, "lowest_empty_state_shares": {"O": 0.27, "Si": 0.0, "Hf": 0.03, "Ba": 0.01, "V": 0.7}, "threshold_shift_V": -1.635, "largest_force_left_eV_per_angstrom": 0.077, "dopants": {"Ba": {"effective_coordination_number": 5.89, "oxygen_bond_angstrom": 2.737, "share_of_its_oxygens_on_Si": 0.33, "share_of_its_oxygens_on_Hf": 0.63}, "V": {"effective_coordination_number": 3.85, "oxygen_bond_angstrom": 1.722, "share_of_its_oxygens_on_Si": 0.0, "share_of_its_oxygens_on_Hf": 0.62}}, "Si_O_Si_bridges": 45, "oxygens_on_one_Si": 6, "O_O_bonds": 0}, "structure_from_the_learned_potentials": {"cell_angstrom": [10.5, 10.5, 30.0], "elements": "O O O O O Si Si Si Si O Si Si O O O O O O O O Si Si O O Si Si O O O O Si O O Si Si O O Si O O Si Si Si Si O Si O O O O O O Si Si O O O Si O O O O O Si O O O O O Si O O Hf O Hf Hf Hf Hf O O O O O O O O O O O Hf O O O O O O O O O O O O O O Hf Hf Hf O O O O O Hf Hf Hf O O O O O Hf Hf Hf Hf Hf Hf O Hf O Hf Hf O O O O O Hf Hf O O Hf O O O Ba Ba Ba O O Ba Ba V V O O Ba O O O O O O O", "tags": "0110100111100100111001010110001111000011111110111000011100000000001110012211112111212112212221211212122112122121212112121221222211221111212221121111111111111111111", "positions_angstrom": [[1.5, 6.109, 8.703], [0.118, 2.403, 11.192], [0.906, 7.507, 12.377], [9.453, 1.032, 5.376], [10.154, 2.89, 13.759], [4.208, 8.184, 6.382], [9.647, 2.476, 6.171], [8.473, 3.027, 13.582], [1.255, 6.156, 13.249], [3.767, 8.861, 13.301], [7.915, 4.884, 9.558], [3.072, 6.487, 8.57], [7.533, 4.379, 8.073], [8.062, 1.945, 12.371], [8.498, 3.562, 5.758], [2.8, 2.696, 7.696], [4.173, 3.98, 14.369], [0.348, 6.261, 14.564], [5.338, 7.699, 11.467], [9.347, 2.106, 7.734], [7.524, 4.675, 6.486], [0.692, 3.167, 12.549], [7.769, 8.031, 7.815], [2.817, 8.578, 10.855], [6.704, 9.218, 7.845], [0.038, 6.761, 9.039], [8.133, 4.555, 13.335], [3.265, 4.152, 5.611], [8.193, 6.123, 6.102], [9.105, 8.671, 5.575], [1.298, 1.232, 11.284], [0.884, 10.176, 11.53], [2.222, 1.384, 9.985], [7.992, 1.931, 10.746], [9.963, 10.041, 5.888], [0.976, 9.902, 5.368], [5.645, 8.907, 6.66], [2.952, 1.328, 8.56], [6.502, 1.391, 10.354], [2.845, 6.086, 13.56], [5.184, 6.187, 10.848], [4.161, 8.828, 11.786], [1.237, 8.595, 11.214], [4.357, 5.36, 13.617], [0.287, 8.051, 9.999], [2.338, 2.895, 6.139], [8.955, 0.858, 9.908], [3.834, 6.308, 9.993], [6.655, 5.78, 10.185], [3.351, 7.867, 7.735], [0.69, 3.065, 6.007], [9.98, 10.101, 7.51], [4.397, 5.188, 6.249], [5.47, 0.218, 9.956], [6.007, 9.313, 9.312], [4.962, 5.168, 12.08], [5.934, 4.643, 6.046], [2.359, 10.478, 5.984], [3.961, 5.355, 7.818], [3.424, 9.337, 5.562], [2.252, 0.192, 7.616], [2.692, 1.472, 5.389], [4.458, 0.77, 8.824], [8.807, 7.499, 6.708], [10.143, 7.243, 7.571], [4.354, 6.725, 5.635], [4.741, 10.293, 11.339], [9.308, 5.799, 9.615], [8.128, 3.504, 10.348], [9.003, 0.622, 8.292], [7.481, 0.161, 7.862], [0.97, 4.749, 12.398], [4.014, 5.005, 24.203], [5.164, 3.254, 24.628], [0.28, 9.983, 19.232], [7.632, 1.547, 20.447], [0.582, 6.738, 19.268], [0.281, 8.046, 15.914], [10.414, 3.263, 24.632], [1.487, 10.19, 20.995], [6.767, 8.251, 18.867], [1.567, 3.302, 20.943], [2.722, 3.261, 24.578], [8.992, 2.914, 19.83], [5.485, 5.005, 22.814], [3.571, 1.917, 18.404], [5.261, 3.102, 16.891], [5.484, 8.507, 22.811], [10.411, 10.262, 24.626], [4.131, 8.185, 15.195], [7.969, 10.261, 24.577], [8.011, 8.51, 22.62], [5.485, 1.508, 22.809], [7.151, 5.271, 18.622], [2.719, 10.258, 24.574], [9.769, 8.163, 19.895], [1.821, 4.999, 18.98], [2.763, 1.513, 22.619], [4.468, 4.76, 18.769], [2.762, 8.512, 22.614], [9.841, 5.264, 19.873], [5.161, 10.257, 24.624], [5.159, 6.755, 24.626], [8.891, 0.056, 19.707], [5.607, 6.6, 18.695], [1.35, 10.263, 23.101], [2.8, 1.478, 20.38], [8.012, 5.009, 22.622], [10.41, 6.76, 24.628], [0.197, 6.623, 17.321], [7.967, 6.764, 24.577], [0.118, 3.556, 17.271], [6.603, 3.257, 23.102], [7.881, 8.639, 20.431], [1.353, 3.264, 23.103], [3.92, 10.265, 20.167], [7.091, 6.714, 20.949], [8.014, 1.513, 22.621], [6.746, 10.243, 21.016], [7.971, 3.261, 24.579], [3.154, 4.893, 20.494], [4.012, 8.506, 24.2], [9.262, 8.51, 24.205], [7.955, 4.881, 20.417], [6.599, 6.757, 23.102], [9.265, 5.01, 24.206], [2.718, 6.762, 24.57], [4.017, 1.507, 24.202], [1.727, 6.718, 21.018], [0.324, 3.419, 19.205], [6.6, 10.258, 23.102], [0.234, 8.512, 22.815], [4.057, 3.087, 20.589], [6.814, 3.354, 21.071], [2.229, 7.993, 15.693], [4.213, 6.897, 20.193], [9.266, 1.512, 24.206], [3.023, 8.542, 20.573], [0.235, 1.516, 22.815], [2.763, 5.007, 22.617], [1.348, 6.761, 23.099], [1.037, 1.425, 19.103], [4.619, 9.977, 15.654], [0.233, 5.011, 22.813], [5.415, 1.589, 14.402], [2.592, 5.014, 16.459], [7.707, 6.903, 12.912], [1.933, 2.032, 12.618], [6.277, 1.937, 19.009], [5.449, 10.198, 17.925], [8.594, 5.004, 16.349], [8.155, 9.222, 15.19], [4.924, 2.977, 18.484], [0.122, 9.576, 17.296], [5.23, 6.532, 14.338], [10.065, 1.318, 16.073], [9.818, 9.53, 14.685], [4.747, 7.266, 17.068], [7.077, 9.216, 13.911], [7.719, 10.343, 16.355], [8.495, 7.578, 15.702], [7.902, 2.481, 14.97], [1.799, 8.45, 19.019]]}, "structure_after_r2SCAN": {"cell_angstrom": [10.5, 10.5, 30.0], "elements": "O O O O O Si Si Si Si O Si Si O O O O O O O O Si Si O O Si Si O O O O Si O O Si Si O O Si O O Si Si Si Si O Si O O O O O O Si Si O O O Si O O O O O Si O O O O O Si O O Hf O Hf Hf Hf Hf O O O O O O O O O O O Hf O O O O O O O O O O O O O O Hf Hf Hf O O O O O Hf Hf Hf O O O O O Hf Hf Hf Hf Hf Hf O Hf O Hf Hf O O O O O Hf Hf O O Hf O O O Ba Ba Ba O O Ba Ba V V O O Ba O O O O O O O", "tags": "0110100111100100111001010110001111000011111110111000011100000000001110012211112111212112212221211212122112122121212112121221222211221111212221121111111111111111111", "positions_angstrom": [[1.5, 6.109, 8.703], [0.148, 2.341, 11.22], [0.967, 7.414, 12.419], [9.453, 1.032, 5.376], [10.25, 2.779, 13.801], [4.208, 8.184, 6.382], [9.647, 2.476, 6.171], [8.567, 2.895, 13.645], [1.332, 6.06, 13.29], [3.855, 8.779, 13.369], [7.92, 4.853, 9.566], [3.072, 6.487, 8.57], [7.533, 4.379, 8.073], [8.13, 1.875, 12.387], [8.498, 3.562, 5.758], [2.8, 2.696, 7.696], [4.275, 3.862, 14.38], [0.447, 6.131, 14.616], [5.353, 7.649, 11.474], [9.347, 2.106, 7.734], [7.524, 4.675, 6.486], [0.756, 3.086, 12.572], [7.769, 8.031, 7.815], [2.836, 8.519, 10.915], [6.704, 9.218, 7.845], [0.035, 6.746, 9.046], [8.206, 4.422, 13.44], [3.265, 4.152, 5.611], [8.193, 6.123, 6.102], [9.105, 8.671, 5.575], [1.324, 1.165, 11.297], [0.9, 10.112, 11.555], [2.208, 1.336, 9.973], [8.003, 1.895, 10.771], [9.963, 10.041, 5.888], [0.976, 9.902, 5.368], [5.645, 8.907, 6.66], [2.952, 1.328, 8.56], [6.51, 1.346, 10.383], [2.926, 5.983, 13.569], [5.19, 6.146, 10.851], [4.186, 8.772, 11.838], [1.258, 8.524, 11.269], [4.424, 5.239, 13.62], [0.296, 8.002, 10.045], [2.338, 2.895, 6.139], [8.962, 0.839, 9.906], [3.842, 6.279, 9.987], [6.666, 5.749, 10.181], [3.351, 7.867, 7.735], [0.69, 3.065, 6.007], [9.98, 10.101, 7.51], [4.397, 5.188, 6.249], [5.456, 0.194, 9.973], [6.003, 9.301, 9.306], [4.992, 5.097, 12.06], [5.934, 4.643, 6.046], [2.359, 10.478, 5.984], [3.961, 5.355, 7.818], [3.424, 9.337, 5.562], [2.252, 0.192, 7.616], [2.692, 1.472, 5.389], [4.458, 0.77, 8.824], [8.807, 7.499, 6.708], [10.143, 7.243, 7.571], [4.354, 6.725, 5.635], [4.736, 10.239, 11.349], [9.316, 5.765, 9.599], [8.123, 3.468, 10.353], [9.003, 0.622, 8.292], [7.481, 0.161, 7.862], [1.038, 4.665, 12.427], [4.193, 4.73, 24.286], [5.343, 2.98, 24.711], [0.42, 9.728, 19.331], [7.781, 1.283, 20.526], [0.718, 6.481, 19.362], [0.4, 7.863, 16.02], [10.593, 2.989, 24.715], [1.644, 9.915, 21.075], [6.911, 7.964, 18.949], [1.724, 3.048, 21.014], [2.901, 2.987, 24.662], [9.123, 2.646, 19.852], [5.664, 4.731, 22.897], [3.724, 1.627, 18.487], [5.387, 2.827, 16.955], [5.663, 8.232, 22.895], [10.59, 9.988, 24.71], [4.236, 8.014, 15.263], [8.148, 9.987, 24.66], [8.19, 8.236, 22.703], [5.664, 1.234, 22.892], [7.279, 5.007, 18.693], [2.898, 9.984, 24.658], [9.914, 7.903, 19.987], [1.962, 4.759, 19.056], [2.942, 1.239, 22.702], [4.591, 4.494, 18.815], [2.941, 8.238, 22.698], [9.983, 4.995, 19.954], [5.34, 9.983, 24.707], [5.338, 6.481, 24.71], [9.032, -0.217, 19.792], [5.735, 6.339, 18.739], [1.529, 9.989, 23.184], [2.954, 1.212, 20.462], [8.192, 4.735, 22.705], [10.589, 6.485, 24.711], [0.314, 6.413, 17.396], [8.147, 6.489, 24.661], [0.302, 3.337, 17.345], [6.782, 2.983, 23.185], [8.025, 8.367, 20.518], [1.532, 2.989, 23.187], [4.066, 9.996, 20.248], [7.245, 6.44, 21.034], [8.193, 1.238, 22.704], [6.898, 9.975, 21.089], [8.15, 2.986, 24.662], [3.298, 4.635, 20.572], [4.191, 8.232, 24.283], [9.441, 8.236, 24.288], [8.095, 4.614, 20.491], [6.778, 6.483, 23.186], [9.444, 4.735, 24.289], [2.897, 6.488, 24.654], [4.196, 1.233, 24.286], [1.878, 6.45, 21.094], [0.47, 3.164, 19.289], [6.78, 9.984, 23.185], [0.413, 8.238, 22.898], [4.21, 2.826, 20.644], [6.974, 3.084, 21.149], [2.347, 7.789, 15.769], [4.353, 6.639, 20.24], [9.445, 1.238, 24.29], [3.159, 8.28, 20.652], [0.414, 1.242, 22.899], [2.942, 4.733, 22.7], [1.527, 6.487, 23.182], [1.175, 1.169, 19.204], [4.743, 9.772, 15.772], [0.413, 4.737, 22.896], [5.562, 1.414, 14.578], [2.691, 4.857, 16.549], [7.671, 6.751, 12.976], [1.997, 1.959, 12.607], [6.428, 1.674, 19.072], [5.628, 9.938, 18.039], [8.758, 4.821, 16.439], [8.3, 9.057, 15.228], [5.061, 2.712, 18.561], [0.265, 9.38, 17.38], [5.324, 6.408, 14.32], [10.167, 1.13, 16.17], [9.974, 9.357, 14.76], [4.875, 7.019, 17.101], [7.234, 9.094, 13.935], [7.852, 10.171, 16.397], [8.59, 7.414, 15.755], [8.034, 2.303, 15.025], [1.931, 8.182, 19.098]]}, "run_times": ["melt and quench of 2 cells with the learned potential PET-MAD, 64 runs (163 atoms): 2,195 to 5,053 s each on 4 vCPUs (AMD EPYC, Intel Xeon).", "r²SCAN relaxation, 128 runs (163 atoms): 127 to 901 s each on 16 vCPUs (AMD EPYC, Intel Xeon).", "HSE06 single point, 4 runs (163 atoms): 440 to 866 s each on 16 vCPUs (AMD EPYC, Intel Xeon)."]}